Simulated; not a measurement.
{"formula": "Be3Mn4Si3O12S", "space_group": "P-43n", "property": "relaxed structure and ground state", "method": {"name": "r²SCAN+D4", "program": "dft", "in_general": "The crystal is relaxed with density functional theory in a plane-wave PAW code, using r²SCAN+D4, with spin. That is r²SCAN, a meta-GGA functional, with the D4 correction for dispersion forces. DFT starts from a learned potential's guess (PET-MAD or PET-OMat) where that lies near the starting structure, and from the starting structure too where the guess goes far. A few collinear magnetic orders are tried wherever a moment survives, and the relaxation keeps the starting symmetry unless such an order lowers it. All this is at 0 K, for perfectly ordered crystals, without zero-point energy, spin–orbit coupling or a Hubbard U. D4 adds an attraction between pairs of atoms, whose strength goes by their elements, their numbers of neighbours and their estimated charges, and a term for triples. For many elements the pairs' strength can change abruptly with the number of neighbours, which put steps of up to 40 meV per atom in the energies of their measured crystals as we scaled the cells. Such steps turned up with Be, Na, Mg, K, Ca, Cr, Mn, Fe, Co, Ni, Rb, Sr, Tc, Ru, Pd, In, Sn, Cs, Ba, Eu, Re, Os, Tl and Pb, though seldom with some of them. Smaller ones, of up to about 7 meV per atom, also turned up with some of the other elements, most often Mo and W."}, "notes": ["The dispersion term of r²SCAN+D4 can change abruptly with an atom's number of neighbours. As we scaled measured crystals' cells, this put steps of up to 23 meV per atom in the energies of some with Be, and of up to 36 meV per atom in the energies of some with Mn. We didn't check this crystal or its elements' references for such a step. One could make its cell and energy wrong."], "structure": {"cell": {"a": 8.235}, "sites": [["Be", "6c", 0.25, 0.5, 0], ["Mn", "8e", 0.1683, 0.1683, 0.1683], ["Si", "6d", 0.25, 0, 0.5], ["O", "24i", 0.0855, 0.3596, 0.6404], ["S", "2a", 0, 0, 0]], "relaxed_in": "r²SCAN+D4", "starting_structure": "a calculated one from the Materials Project", "before_relaxation": {"space_group": "P-43n", "cell": {"a": 8.387}, "sites": [["Be", "6c", 0.25, 0.5, 0], ["Mn", "8e", 0.1713, 0.1713, 0.1713], ["Si", "6d", 0.25, 0, 0.5], ["O", "24i", 0.0818, 0.3583, 0.6416], ["S", "2a", 0, 0, 0]]}}, "values": {"volume_Å3_per_atom": 12.14, "density_g_per_cm3": 3.3, "formation_energy_eV_per_atom": -2.646, "band_gap_eV": 3.42, "least_direct_gap_eV": 3.46, "magnetic_order": "antiferromagnetic", "net_spin_moment_μB_per_formula_unit": 0.0, "largest_atomic_spin_moment_μB": 4.03}, "notes_on_the_results": {"notes": ["Relaxed Be₃Mn₄Si₃O₁₂S: space group P-43n, 46 atoms in the primitive cell, 12.14 Å³ per atom, 3.30 g/cm³", "Neighbours: Be has 4 O at 1.63 Å [BeO₄ tetrahedron]. Mn has 3 O at 2.05 Å and 1 S at 2.40 Å [MnO₃S tetrahedron, angles 102 to 116°]. Si has 4 O at 1.63 Å [SiO₄ tetrahedron]. O has 1 Be at 1.63 Å, 1 Si at 1.63 Å and 1 Mn at 2.05 Å. S has 4 Mn at 2.40 Å. The shortest Be–Si distance is 2.91 Å, Be–Mn 3.14 Å, Mn–Si 3.14 Å and Mn–Mn 3.92 Å.", "Formation energy: −2.646 eV per atom, from hcp Be (space group P6_3/mmc), antiferromagnetic δ-Mn (space group Im-3m, not its usual form), Si (space group Fd-3m), O₂ molecules and orthorhombic S₈ (space group Fddd).", "Magnetism: antiferromagnetic, with no net moment. Spins are opposed in 2/3 of the Mn–Mn pairs at 3.92 Å and in 2/3 at 4.54 Å. The spins form alternating (100) layers, 1.4 to 2.8 Å apart. The moments within atomic spheres, whose radii are about 0.4 of each atom's shortest bond and so grow with it, are Mn ±4.03, O ±0.04 μB.", "This is the lowest state found from 22 collinear starts. On the structure relaxed from parallel spins, rougher runs with fewer k-points give the states these energies in meV per Mn, by the share of Mn–Mn pairs that are opposed: this order (2/3 at 3.97 Å, 2/3 at 4.53 Å and 2/3 at 6.13 Å), −34; 2/3 at 3.97 Å, 2/3 at 4.53 Å and 1/3 at 6.13 Å, −34; 2/3 at 3.97 Å, half at 4.53 Å and 2/3 at 6.13 Å, −34; 2/3 at 3.97 Å, half at 4.53 Å and 1/3 at 6.13 Å, −33; parallel, 0. With each relaxed and with the full k-points, this state lies 36 meV per Mn below parallel spins. The list leaves out further states, from −33 up.", "Band gap (r²SCAN+D4): 3.42 eV, indirect, from M to Γ. The least direct gap is 3.46 eV, at Γ."]}, "run_times": {"this_calculation": ["The learned potential PET-OMat, first guess at the structure, which DFT may not use (46 atoms): 10 s on 4 vCPUs (Intel Xeon).", "r²SCAN+D4 single point, 3 runs (46 atoms, spin-polarised): from 18 s (16 k-points, light settings) to 86 s (3×3×3 k-mesh) on 4 vCPUs, summing to 2.1 min.", "r²SCAN+D4 single point, 23 runs (spin-polarised): from 9 s (46 atoms, 3×3×3 k-mesh, light settings) to 50 s (92 atoms, 8 k-points, light settings) on 16 vCPUs, summing to 8.4 min.", "r²SCAN+D4 relaxation, 3 runs (46 atoms, 3×3×3 k-mesh, spin-polarised): from 23 s to 71 s (both of those: 5 steps) on 16 vCPUs, summing to 2.2 min.", "r²SCAN+D4 single point with band energies, 2 runs (46 atoms, 5×5×5 k-mesh, spin-polarised): 1.7 min (bands at 26 k-points) and 2.4 min (bands at 71 k-points) on 16 vCPUs.", "Together these used 4.1 vCPU-hours."]}}